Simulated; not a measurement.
{"formula": "ZnBeS2", "space_group": "R3m", "property": "orbital make-up of the electronic states", "method": {"name": "r²SCAN, with Löwdin's projections of the states", "program": "our DFT code", "known_error": "In our tests on 61 crystals, our DFT code and VASP agreed within 0.05 eV on a centre and 1 point on a share nine times in ten, but another choice of orbitals often changes a share by 10 to 60% of itself, and typically moves a centre by 0.1 eV, or by 0.3 for an early metal's d and 0.7 for a metal's p."}, "notes": ["Our DFT code projects the states on free atoms' orbitals, made orthogonal by Löwdin's method, and our own script averages over energy, so counts and shares are approximate.", "A shell's centre is the mean energy of the middle 80% of its filled states, over all its element's atoms, and its marks are the means around their 10% and 90% points. Its count includes its share of the bonds, so a formally empty shell has one too.", "In our tests against measurement (in arXiv:1505.05245 and arXiv:2007.11150), r²SCAN put the d states of Zn and Cd 1.6 to 3.2 eV too high.", "Energies are from the valence-band top, and states are counted down to −17 eV. A shell may have gaps between its marks, so its centre is a mean and needn't be a level. Weight in a distant band can pull a mark far out, and the centre too.", "The shares of the highest filled and the lowest empty state are means over any states that are degenerate with them. Those within 0.3 eV can differ, since a flatter band nearby can outweigh that state.", "The remaining notes are on the crystal's structure and ground state.", "The gap in r²SCAN is typically 20 to 30% too narrow, by our tests."], "caution": "Some of these results are doubtful; see the notes after them.", "values": {"filled_shells": {"Zn 3d": {"electrons_per_atom": 10.0, "centre_eV": -6.29, "lower_mark_eV": -6.6, "upper_mark_eV": -5.1}, "S 3p": {"electrons_per_atom": 4.9, "centre_eV": -2.91, "lower_mark_eV": -5.7, "upper_mark_eV": -1.0}}, "shares_within_0.3_eV_of_the_valence_band_top_percent": {"S 3p": 89, "Zn 3d": 8, "the rest": 3}, "shares_within_0.3_eV_of_the_conduction_band_bottom_percent": {"S 3p": 2, "the rest": 97}, "shares_of_the_highest_filled_state_percent": {"S 3p": 91, "Zn 3d": 8, "the rest": 2}, "shares_of_the_lowest_empty_state_percent": {"S 3p": 1, "the rest": 98}}, "structure": {"cell": {"a": 3.629, "c": 17.867}, "sites": [["Zn", "3a", 0, 0, 0], ["Be", "3a", 0, 0, 0.4994], ["S", "3a", 0, 0, 0.1297], ["S", "3a", 0, 0, 0.6162]], "relaxed_in": "r²SCAN", "starting_structure": "a calculated one from the Materials Project"}, "ground_state": {"method": "r²SCAN", "program": "our DFT code", "energy_above_hull_meV_per_atom": 51, "magnetic_order": "none"}, "notes_on_the_results": {"notes": ["The rest of the states lies in shells that aren't named, such as most elements' outer s, or in no orbital, as between the atoms. At the conduction-band bottom it is so large that the named shells are a poor description. Most metals' empty p shells aren't projected on, so their neighbours' counts and shares take in part of that weight."]}, "run_times": {"this_property": ["Our DFT code, r²SCAN single point with density of states (4 atoms, 8×8×8 k-mesh, 18×18×18 k-mesh for the density of states): 21 s on 4 vCPUs (AMD EPYC)."]}}